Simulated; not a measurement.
{"formula": "CaGeSeO6", "space_group": "P312", "property": "refractive index and optical absorption", "method": {"name": "r²SCAN by independent particles, moved to HSE06's gap, without excitons, local fields, phonons or spin–orbit coupling", "program": "dft", "known_error": "In our tests on 54 crystals with direct gaps over 1.2 eV, it missed the refractive index measured below the gap by 3% on average, while Abbe numbers were about a quarter too high, and absorption near the edge was often only half the measured."}, "notes": ["The remaining notes are on the crystal's structure and ground state.", "The gap in r²SCAN is typically 20 to 30% too narrow, by our tests."], "values": {"refractive_index_at_long_wavelengths": 1.82, "electronic_permittivity": 3.33, "refractive_index_at_589_nm": 1.85, "refractive_index_at_589_nm_by_polarisation": {"across c": 1.87, "along c": 1.81}, "birefringence_at_long_wavelengths": 0.054, "birefringence_at_589_nm": 0.058, "abbe_number": 50, "onset_of_direct_absorption_at_1_per_μm_eV": 5.11, "onset_above_band_gap_eV": 0.24, "onset_of_direct_absorption_at_10_per_μm_eV": 5.65, "direct_absorption_at_589_nm_per_μm": 0, "efficiency_of_an_ideal_solar_cell_0.5_μm_thick_by_direct_absorption_percent": 0.0}, "structure": {"cell": {"a": 4.871, "c": 5.08}, "sites": [["Ca", "1a", 0, 0, 0], ["Ge", "1d", "1/3", "2/3", 0.5], ["Se", "1f", "2/3", "1/3", 0.5], ["O", "6l", 0.3824, 0.0131, 0.7028]], "relaxed_in": "r²SCAN", "starting_structure": "a calculated one from the Open Quantum Materials Database"}, "ground_state": {"method": "r²SCAN", "program": "dft", "energy_above_hull_meV_per_atom": 84, "magnetic_order": "none"}, "notes_on_the_results": {"notes": ["Every transition is moved up by 1.27 eV, which makes the least direct gap 5.08 eV, as in HSE06. The band gap in HSE06 is 4.87 eV, and without phonons nothing is absorbed between the two.", "The transition across r²SCAN's least direct gap, at Γ, is weak: its Kane energy 2|p|²/m is 0.45 eV, as a mean over polarisations (0.68 across c and 0.00 along c). That is summed over the 2 transitions within about 0.03 eV of the lowest. The first transition at that point whose mean Kane energy is 1 eV or more lies 0.31 eV higher.", "The polarisations' onsets lie close together: their spread, from where one reaches 1 per μm to where all do, is 0.03 eV.", "Up to 12 eV, the mean ε₂, smoothed by 0.1 eV, has peaks of 1.6 at 6.5 eV and 7.7 at 11.3 eV.", "The onsets share the error of HSE06's gap. In our tests on crystals other than halides to which it gave 4 to 6 eV, HSE06 missed 14 measured band gaps by 0.4 eV on average, nearly always too narrow, and 28 edges of absorption by as much, either way."]}, "run_times": {"this_property": ["HSE06 single point with band energies (9 atoms, 4×4×4 k-mesh, bands at 2 k-points): 14 s on 16 vCPUs (AMD EPYC).", "r²SCAN single point with independent-particle optics, 2 runs (9 atoms, 6×6×6 k-mesh): 11 s (1 k-point for the optics, 21 empty bands) and 3.0 min (30 empty bands, k·p interpolation between the k-points) on 4 vCPUs (AMD EPYC).", "Together these used 16 vCPU-minutes."]}}